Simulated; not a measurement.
{"formula": "Sc2Fe2GeSiC", "space_group": "Cm", "property": "Bader charges", "method": {"name": "r²SCAN, with Bader's analysis of the density", "program": "our DFT code", "known_error": "In our tests on over 100 crystals, our DFT code's and VASP's mean charges of an element differed by 0.01 e in the median, and by about 0.3 e at most, in perchlorates, where our DFT code's match a calculation with all the electrons."}, "notes": ["Sites are numbered by element in the order of the structure's list, and are given only where an element's atoms differ by 0.05 e or more.", "A Bader charge is not an oxidation state: in a salt it's usually smaller, and in an alloy it also counts how the atoms share the space.", "Our own script averages the atoms' charges, and gives any maximum of the density on a bond between two like atoms of a non-metal or metalloid to those atoms.", "Electrons between the atoms, as in an electride, count as an atom's unless the density has a maximum there.", "The remaining notes are on the crystal's structure and ground state.", "r²SCAN puts the magnetic metals Cr, Fe and Co too low in energy beside many of their compounds, so one that has been made can seem unstable, most of all where that element is among its competing phases.", "A non-collinear magnetic order, of which none was calculated, may be lower.", "r²SCAN can give a metal moments that are too large, or that the real one lacks, and can choose the wrong order."], "values": {"mean_charges_e": {"Sc": 1.63, "Fe": 0.16, "Ge": -1.09, "Si": -0.81, "C": -1.66}, "charges_of_unlike_sites_e": {"Fe1": 0.11, "Fe2": 0.2}, "mean_basin_volumes_Å3": {"Sc": 10.7, "Fe": 12.4, "Ge": 21.3, "Si": 19.6, "C": 13.5}}, "structure": {"cell": {"a": 10.317, "b": 3.58, "c": 6.657, "beta": 125.09}, "sites": [["Sc", "2a", 0, 0, 0], ["Sc", "2a", 0.1275, 0, 0.56], ["Fe", "2a", 0.359, 0, 0.1916], ["Fe", "2a", 0.7629, 0, 0.3525], ["Ge", "2a", 0.4238, 0, 0.6184], ["Si", "2a", 0.707, 0, 0.9456], ["C", "2a", 0.5623, 0, 0.2775]], "relaxed_in": "r²SCAN", "starting_structure": "a calculated one from the Open Quantum Materials Database"}, "ground_state": {"method": "r²SCAN", "program": "our DFT code", "energy_above_hull_meV_per_atom": 9, "magnetic_order": "antiferromagnetic"}, "run_times": {"this_property": ["Our DFT code, r²SCAN single point with Bader charges (14 atoms, 540 k-points, spin-polarised): 1.9 min on 16 vCPUs (AMD EPYC)."]}}